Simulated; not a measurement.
{"formula": "Tl3VF6", "space_group": "R-3m", "property": "Bader charges", "method": {"name": "r²SCAN+U (U = 1 eV on V), with Bader's analysis of the density", "program": "our DFT code", "known_error": "In our tests on over 100 crystals, our DFT code's and VASP's mean charges of an element differed by 0.01 e in the median, and by about 0.3 e at most, in perchlorates, where our DFT code's match a calculation with all the electrons."}, "notes": ["A Bader charge is not an oxidation state: in a salt it's usually smaller, and in an alloy it also counts how the atoms share the space.", "Our own script averages the atoms' charges, and gives any maximum of the density on a bond between two like atoms of a non-metal or metalloid to those atoms.", "The values leave out spin–orbit coupling.", "The remaining notes are on the crystal's structure and ground state.", "In our tests on five chlorides and bromides, the gap in r²SCAN with a U was up to 1.5 eV too narrow. We have tested no fluoride, whose gap may be several eV too narrow.", "r²SCAN+U can choose the wrong magnetic order, or give one to a crystal that really has none.", "With a U, an order of the d orbitals can distort a crystal far more than it really does."], "caution": "The crystal's structure or ground state is in some doubt; see the notes after the results.", "structure": {"cell": {"a": 6.021, "c": 18.476}, "sites": [["Tl", "3a", 0, 0, 0], ["Tl", "6c", 0, 0, 0.2198], ["V", "3b", 0, 0, 0.5], ["F", "18h", 0.1562, 0.8438, 0.5578]], "relaxed_in": "r²SCAN+U (U = 1 eV on V)", "starting_structure": "a calculated one from the Materials Cloud three-dimensional crystals database, as copied in the data set Massive Atomic Diversity"}, "values": {"mean_charges_e": {"Tl": 0.88, "V": 2.11, "F": -0.79}, "mean_basin_volumes_Å3": {"Tl": 30.5, "V": 7.6, "F": 14.9}}, "ground_state": {"method": "r²SCAN+U", "program": "our DFT code", "energy_above_hull_meV_per_atom": 3, "magnetic_order": "ferromagnetic", "kind_of_order_is_decided_in_this_method": false}, "notes_on_the_results": {"notes": ["The basins leave out 2% of the cell, where the density is under 0.001 electrons per bohr³.", "The remaining notes are on the crystal's structure and ground state.", "The crystal's relaxation moved far from the starting structure.", "The crystal's relaxation began in space group Fm-3m with 10 atoms in the primitive cell, and didn't keep that symmetry.", "The magnetic order is undecided, since the lowest states are too close to rank with confidence."]}, "run_times": {"this_property": ["Our DFT code, r²SCAN+U single point with Bader charges (10 atoms, 200 k-points, spin-polarised): 28 s on 4 vCPUs (AMD EPYC)."]}}